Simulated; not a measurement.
{"film": "amorphous In–Ga–Zn oxide (In:Ga:Zn = 10:1:1)", "defect": "one added H", "method": "Plane-wave PAW DFT in VASP 6.6.1, with the potentials In_d, Ga_d_GW, Zn, O and H, at 450 eV, in a periodic amorphous cell of about 72 metal atoms, made self-consistent at the one k-point (¼, ¼, ¼). Each run begins with a rough one in PBEsol, which in a charged cell gives a BRMIX warning, as it starts from neutral atoms. Every run is a single point at a structure that r²SCAN relaxed in our DFT code, in a cell that a learned potential had quenched. A defect's structure is a minimum from a search about one site. It needn't be the lowest there, nor its charge the stable one. The cell has one defect for about 100 O, and a uniform background cancels any charge. Its O are matched to the perfect film's by the least movement, which also names any vacant site, and a distance from the defect is from the nearest of that site and its H. r²SCAN and LAK are meta-GGAs, and HSE06 is a screened hybrid. A shift is a core electron's binding energy, as XPS sees it, less its element's mean in the perfect cell. An initial-state shift has no hole, and is that of the depth of r²SCAN's 1s level, for the metals too. A shift with the hole comes from the cost in total energy of taking an electron from one atom's O 1s, In 3d, Ga 2p or Zn 2p shell and out of the cell, while the valence electrons relax, without spin, and the atoms and the other core electrons are held. That cost less the 1s level's depth is set against its mean over eight O, or two atoms of that metal, drawn at random from the perfect cell, and the difference is added to the initial-state shift. A defect's cell is aligned with the perfect one on the levels of the half of the atoms that lie furthest from the defect. The atoms described are any hydroxyl's O, the nearest metal to any H on metal and, where electrons are trapped, the nearby metal or pair of metals whose spheres gain most s electrons in r²SCAN. Beside an H, those must also match the metals that hold the electrons in our DFT code. If that leaves no O or no metal, the most changed one is added, which is that within 4 Å whose 1s level the defect moves most, up or down. In, Ga and Zn count as bonded to O within 2.65, 2.35 and 2.5 Å, and to H within 2.45, 2.2 and 2.25, and H to O within 1.3.", "film's_making": "The film is modelled by 7 cubic, periodic and stoichiometric cells of 177 atoms, with no surface and no hydrogen of their own. A learned potential cooled each from a melt, at 30 K/ps from 1,900 to 700 K, at no pressure. Most compositions were cooled more slowly, but those like this one then tend to crystallise. 1 more of this film's cells was dropped for beginning to crystallise. r²SCAN relaxed the cells to zero pressure, though a cube keeps a shear stress of about 1 GPa, and aged them: it put a vacancy (neutral, and +2) or a proton at each O, or a hydride beside each metal atom, relaxed, undid that and relaxed again, and kept any form that was over 0.04 eV lower with no O–O or metal–metal bond. A wider search can still find lower ones. A sputtered or ALD film isn't made so, and its structure may differ.", "known_errors": "An initial-state shift can have the wrong sign beside a defect: in our first 450 or so defects, r²SCAN's hole added 0.4 to 1.0 eV at a hydroxyl, and took 0.3 to 1.0 eV from a metal with trapped electrons, 0.2 ± 0.1 from a hydride's metal and 0.1 ± 0.2 from an O beside a vacancy. Beside a charged defect that was alone, with no free carriers, the shifts would be roughly 0.2 eV higher for each positive charge and lower for each negative one, which can be 100% of them, and that isn't added. The few drawn atoms leave the zero of the shifts with a hole unsure by about 0.04 eV, or 8% of a shift of 0.5 eV. In five defects' cells, a cutoff of 600 eV or four k-points moved r²SCAN's shifts by at most 0.01 eV, or 2% of their mean size. Between gases, such shifts were within about 5% of those of PySCF with all electrons, though each metal had only two or three gases. No larger cell was tried, and no second code has repeated a film.", "lab_check": "Against hydroxyls' measured O 1s shifts in eight crystalline hydroxides and oxyhydroxides, r²SCAN's were 14% (0.16 eV) off on average, mostly too small, which passes our bar of 25%. LAK's and HSE06's were 12% off. In amorphous InGaZnO₄, ZnGa₂O₄ and ZnAl₂O₄, seven separations of O 1s from a metal's line, less the same in that metal's own oxide, were 92% (0.23 eV) off in r²SCAN, which misses that bar, though the sources themselves scatter by 0.1 to 0.3 eV. The shifts of metal–metal bonds in GaSe and InSe had the right sign and were 33% too small, but are too few for a test. No shift at a vacancy or a hydride was checked.", "series": "XPS shifts: added H atoms in amorphous In–Ga–Zn oxide (In:Ga:Zn = 10:1:1)", "cell": {"name": "cell 7, site 128", "atoms_with_no_defect": "In60 Ga6 Zn6 O105", "side_Å": 13.43, "film's_density_g/cm³": 6.57}, "charge": "−1", "hydrogen_is": "a hydroxyl", "atoms_within_4_Å_of_the_defect_or_described_below,_by_their_numbers_in_this_cell,_xyz_in_Å": "H 177: 0.00 0.00 0.00; O 94: 0.07 0.42 0.88; O 89: -1.49 0.05 -1.19; In 20: -1.96 1.28 0.53; O 168: 1.56 -2.12 0.38; In 10: 2.19 1.13 1.16; In 28: 0.56 -1.61 2.22; Ga 61: -0.64 -0.13 -2.87; O 143: 0.91 -1.10 -2.81; O 128: 3.08 0.45 -0.61; O 166: 2.09 -0.32 2.58; O 90: -1.05 3.20 -0.14; In 44: -2.84 -1.52 -1.01; In 18: 2.66 -1.61 -1.40; O 155: -1.05 -2.99 -1.62; O 132: -3.52 -0.24 0.90; O 146: -0.77 -0.71 3.56; O 85: 1.90 3.17 0.34; In 17: 0.22 -3.74 -0.12; O 91: -0.57 -3.26 1.81; O 73: 0.95 2.20 3.00; In 53: 0.15 3.51 1.58; O 103: -0.32 1.61 -3.51; Zn 67: -0.63 1.21 3.69; O 107: -1.77 2.57 2.41; In 46: 4.51 -1.24 -3.58", "about_this_form": ["This form is a minimum in r²SCAN, but not in HSE06. Relaxing it in HSE06 in our DFT code led to another structure, with a move of 0.6 Å. All values here, HSE06's included, are at r²SCAN's structure.", "A wider search in r²SCAN has since found a lower form at this site and charge.", "In r²SCAN this form's highest filled level lies over the conduction edge or within 0.3 eV of it, so in a larger cell the band may take its electrons.", "Its H is bonded as at charge +1, and metals nearby trap the two further electrons. Except in Ga-rich films with no In, such forms nearly always lie over their site's form at +1 in HSE06, even with the Fermi level at the conduction edge.", "The film doesn't go back once this defect is undone, so its changes include a lasting rearrangement."], "atoms": [{"line": "O 1s of atom 94", "is": "a hydroxyl's O", "neighbours_(and_how_many_O_each_metal_has)": "In at 2.23 Å (6 O), In at 2.26 Å (6 O), In at 2.48 Å (6 O); H at 0.977 Å", "from_the_defect_Å": 0.98, "in_the_perfect_film": "In at 2.07 Å (6 O), In at 2.13 Å (5 O), In at 2.17 Å (6 O)", "moved_from_there_Å": 0.31, "initial-state_shift_in_r²SCAN_eV": 0.9, "of_which_the_change_from_the_perfect_film_eV": 1.22, "shift_with_the_hole_eV": {"r²SCAN": 1.54, "LAK": 1.69, "HSE06": 1.55}}, {"line": "In 3d of atom 46", "is": "a metal with a share of the trapped electrons", "neighbours": "O at 2.09, 2.16, 2.33 and 2.50 Å; nearest metal In at 2.88 Å", "from_the_defect_Å": 5.89, "in_the_perfect_film": "O at 2.02, 2.04, 2.08, 2.22 and 2.32 Å; nearest metal Zn at 3.12 Å", "moved_from_there_Å": 0.34, "s_electrons_gained_in_r²SCAN": 0.17, "initial-state_shift_in_r²SCAN_eV": 0.1, "of_which_the_change_from_the_perfect_film_eV": 0.1, "shift_with_the_hole_eV": {"r²SCAN": -0.47, "LAK": -0.53, "HSE06": -0.54}}], "other_atoms_within_4_Å": {"columns": "the atom (and its neighbours), its distance from the defect in Å, its initial-state shift in r²SCAN, and the change in that from the perfect film, in eV", "rows": ["O 89 (In2Ga) 1.91 0.10 0.20", "In 20 (6 O) 2.40 0.34 0.33", "O 168 (In3Zn) 2.66 -0.44 -0.42", "In 10 (6 O) 2.72 0.26 0.07", "In 28 (6 O, was 5 O) 2.80 -0.38 0.07", "Ga 61 (4 O) 2.94 -0.10 0.03", "O 143 (In2Ga) 3.15 -0.36 -0.44", "O 128 (In2Ga) 3.17 0.23 -0.16", "O 166 (In3) 3.33 -0.60 0.01", "O 90 (In3) 3.37 0.09 0.10", "In 44 (6 O) 3.38 0.10 0.12", "In 18 (5 O) 3.41 0.07 -0.01", "O 155 (In4) 3.56 -0.75 -0.07", "O 132 (In4) 3.64 0.38 0.13", "O 146 (InGaZn) 3.72 0.01 0.16", "O 85 (In4) 3.72 0.37 0.03", "In 17 (6 O) 3.75 -0.36 -0.03", "O 91 (In3) 3.77 -0.42 -0.10", "O 73 (In3Zn) 3.84 0.41 0.20", "In 53 (5 O) 3.85 0.56 0.16", "O 103 (In2GaZn) 3.87 0.44 0.00", "Zn 67 (4 O) 3.94 0.14 0.21", "O 107 (In4Zn) 3.94 0.40 0.22"]}, "initial-state_shifts_in_r²SCAN_of_the_cell's_104_O_other_than_a_hydroxyl's": {"mean_change_from_the_perfect_film_of_the_14_within_4_Å_eV": -0.01, "greatest_eV": {"here": 0.8, "at_the_same_sites_in_the_perfect_film": 0.99}, "number_over_+0.8_eV": {"here": 1, "at_the_same_sites_in_the_perfect_film": 1}}, "rough_addition_to_the_shifts_beside_the_defect_if_it_were_alone,_with_no_background_or_free_carriers,_as_a_point_charge_in_the_film's_calculated_static_permittivity_eV": -0.18, "mean_seconds_for_one_hole_on_16_vCPUs,_with_the_last_two_starting_from_r²SCAN's_orbitals": {"the start in PBEsol": 216, "r²SCAN": 350, "LAK": 514, "HSE06": 2518}, "run_times": ["r²SCAN ground state, with core levels and field gradients, in VASP, 2 runs (177 to 178 atoms): 626 to 959 s each on 16 vCPUs (AMD EPYC, Intel Xeon).", "single points with a core hole in r²SCAN, then LAK, then HSE06, in VASP, 2 runs (178 atoms): 3,568 to 3,631 s each on 16 vCPUs (AMD EPYC).", "LAK ground state, with core levels and field gradients, in VASP (178 atoms): 971 s on 16 vCPUs (AMD EPYC).", "HSE06 ground state, with core levels and field gradients, in VASP (178 atoms): 4,154 s on 16 vCPUs (Intel Xeon)."]}